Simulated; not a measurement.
{"material": "amorphous SiO₂/largely crystalline HfO₂ with an oxide layer of 50% Hg and 50% La", "family": "dipole layers between amorphous silica and largely crystalline hafnia", "design": {"dopant": "La", "codopant": "Hg", "share": 50}, "added_cations_1e14_per_cm2": {"Hg": 3.63, "La": 3.63}, "method": "Learned potentials made this structure. NEP89 quenched the two films, and PET-MAD relaxed them, and then, with every mass set to 25 u, melted the middle of the stack at 5000 K, held it at 3200 K for 4.5 ps, cooled it to 1400 K in 9 ps and then to 100 K, and relaxed it. r²SCAN at 500 eV (PAW, Γ point, dipole correction) then relaxed it for up to 12 steps, towards 0.12 eV/Å. Atoms tagged 0 stayed where the potentials put them, and those tagged 2 moved as one body. The undoped stacks' and crystalline oxides' values were calculated beforehand in the DFT code, with the same PAW files. A threshold shift is the vacuum step of a blank, which is the same stack with a layer of HfO₂, less this stack's.", "check_against_measurements": "This method missed its check: for six elements, differences between mean shifts were 0.32 V off, where 0.25 was allowed and predicting no change gives 0.44. That supports a large change's direction, and not its size. The other quantities are unchecked. No measured shift was compared for Hg.", "limits": "There is no silicon channel, gate metal or fixed charge, and the layer was put at the interface by hand. The potentials have no explicit long-range electrostatics. PET-MAD's energies favour large dipoles more than r²SCAN's do, so it probably exaggerates differences between layers. The slab's free faces can set its gap. The melt's height is fixed by an assumed volume for each oxide, which the added thickness mostly repeats.", "note": "This is one small glass. Its step scatters from glass to glass by 0.6 to 1.2 V, depending on the layer, so only the mean of many is a prediction. A state's shares are as the DFT code divides it among the atoms, and another division would give other shares.", "zero_of_the_shifts": "The blank only adds HfO₂ to HfO₂, which should shift nothing, yet its vacuum step lies 0.26 ± 0.05 V from that of the stack with no layer, for an unknown cause. So the zero of these shifts is unsure by about that much, and those from the blank were mostly more negative than the measured ones.", "r2SCAN": {"vacuum_step_hafnia_less_silica_eV": -0.457, "slab_gap_eV": 1.433, "highest_filled_state_shares": {"O": 0.92, "Si": 0.01, "Hf": 0.01, "Hg": 0.03, "La": 0.03}, "lowest_empty_state_shares": {"O": 0.47, "Si": 0.03, "Hf": 0.0, "Hg": 0.48, "La": 0.01}, "threshold_shift_V": -1.161, "largest_force_left_eV_per_angstrom": 3.437, "dopants": {"Hg": {"effective_coordination_number": 2.26, "oxygen_bond_angstrom": 2.094, "share_of_its_oxygens_on_Si": 0.67, "share_of_its_oxygens_on_Hf": 0.33}, "La": {"effective_coordination_number": 5.58, "oxygen_bond_angstrom": 2.456, "share_of_its_oxygens_on_Si": 0.36, "share_of_its_oxygens_on_Hf": 0.72}}, "Si_O_Si_bridges": 42, "oxygens_on_one_Si": 12, "O_O_bonds": 0}, "structure_from_the_learned_potentials": {"cell_angstrom": [10.5, 10.5, 29.0], "elements": "O O O O Si O Si O O O O O Si O O Si Si Si O Si Si O O O Si O Si O O Si O O O Si O O O O O Si Si O O Si O O O O O Si Si O O O O O O Si Si O Si O O O Si Si O O Si O O Si O O Hf Hf O O O O O O O O O Hf Hf O Hf O Hf Hf Hf Hf O O Hf O Hf O O O O O O O O Hf Hf O Hf Hf Hf O O O Hf O O O O O O Hf O Hf O O O O O O Hf Hf O O O Hf O O O O Hf Hf O Hg La O O La O La O Hg Hg O Hg O O O O La", "tags": "101100001101111010111001000011101101111100010001011101000000111001010010112112121122211212111222212212111212222211222221211211111212212111122212111111111111111111", "positions_angstrom": [[2.738, 7.577, 10.337], [8.443, 6.073, 7.636], [6.453, 5.337, 12.234], [5.232, 8.906, 11.607], [9.724, 2.888, 8.117], [2.887, 0.908, 7.822], [4.263, 3.494, 6.789], [10.034, 6.24, 5.626], [0.57, 9.038, 10.018], [3.013, 10.39, 14.561], [4.219, 4.968, 6.123], [9.654, 6.167, 10.377], [3.296, 0.979, 9.43], [5.058, 6.258, 10.13], [9.223, 3.69, 11.382], [7.697, 0.242, 5.647], [2.123, 4.339, 15.385], [8.454, 5.959, 6.003], [7.184, 2.097, 10.873], [3.55, 3.59, 9.914], [5.591, 1.998, 11.115], [3.634, 6.554, 7.984], [2.22, 6.694, 5.82], [7.749, 9.616, 12.337], [1.938, 1.7, 6.735], [7.77, 4.581, 5.412], [6.352, 8.117, 5.906], [4.83, 7.526, 5.762], [7.408, 5.105, 9.724], [6.786, 8.982, 11.194], [7.664, 3.981, 14.23], [3.028, 2.708, 6.033], [8.919, 8.741, 8.669], [8.877, 5.49, 9.1], [8.655, 2.882, 6.93], [9.23, 1.949, 9.314], [9.781, 7.061, 18.432], [4.841, 3.464, 10.871], [4.854, 1.145, 9.878], [8.8, 2.177, 10.878], [7.491, 9.409, 8.29], [9.236, 10.458, 5.203], [0.541, 7.594, 7.721], [1.986, 8.926, 10.8], [6.641, 9.567, 5.174], [3.904, 3.24, 8.382], [10.012, 4.357, 8.752], [6.863, 9.76, 9.728], [6.643, 8.289, 7.489], [3.559, 6.416, 9.602], [7.433, 5.464, 13.535], [2.814, 10.17, 10.198], [7.672, 0.173, 7.281], [1.53, 9.109, 12.321], [0.144, 10.117, 7.488], [0.609, 8.67, 5.32], [5.844, 3.1, 6.618], [0.024, 8.908, 8.569], [0.727, 7.261, 6.12], [7.322, 1.73, 5.095], [9.833, 5.199, 11.718], [2.554, 2.291, 10.215], [2.819, 5.009, 9.984], [1.306, 0.767, 5.563], [0.179, 10.134, 5.858], [6.516, 6.013, 10.761], [0.671, 2.4, 7.536], [8.923, 5.85, 12.926], [3.73, 6.478, 6.387], [7.495, 7.1, 5.36], [7.245, 7.447, 10.862], [7.357, 3.101, 6.001], [10.188, 5.241, 20.301], [10.256, 2.139, 14.437], [7.433, 7.132, 23.477], [3.801, 2.311, 17.687], [2.503, 2.247, 19.346], [8.58, 1.883, 23.905], [1.996, 5.372, 19.248], [8.907, 3.634, 22.092], [4.624, 0.245, 18.238], [7.38, 8.699, 19.766], [3.33, 5.379, 23.903], [0.933, 3.63, 21.899], [0.894, 8.882, 23.858], [4.136, 10.147, 16.184], [9.242, 3.741, 15.541], [8.582, 8.881, 23.905], [6.077, 3.843, 19.757], [6.181, 3.635, 21.892], [9.101, 1.81, 18.378], [0.836, 7.039, 19.745], [8.927, 9.034, 18.53], [7.433, 3.632, 23.479], [3.336, 8.886, 23.902], [6.14, 8.884, 23.846], [4.772, 8.885, 22.372], [2.511, 3.531, 16.798], [10.024, 8.883, 22.383], [3.335, 1.883, 23.901], [5.894, 6.92, 17.807], [3.652, 3.632, 22.084], [9.715, 1.224, 11.769], [6.043, 9.811, 15.329], [4.87, 8.838, 20.277], [3.656, 7.133, 22.092], [2.422, 0.584, 17.089], [4.772, 1.884, 22.372], [7.436, 0.131, 23.478], [0.891, 1.884, 23.86], [10.024, 1.884, 22.384], [2.186, 3.631, 23.482], [5.966, 0.014, 19.704], [10.212, 0.066, 18.059], [8.905, 7.136, 22.087], [6.136, 5.383, 23.849], [2.186, 7.132, 23.483], [6.182, 7.131, 21.89], [0.935, 7.135, 21.898], [7.383, 5.6, 19.783], [3.656, 0.135, 22.085], [5.323, 1.919, 20.237], [2.171, 8.117, 18.801], [2.19, 0.132, 23.484], [10.302, 3.589, 18.119], [6.09, 7.158, 19.773], [7.696, 0.434, 18.796], [6.884, 6.593, 14.555], [8.437, 5.134, 16.698], [0.888, 5.387, 23.85], [7.842, 3.275, 19.049], [8.578, 5.385, 23.902], [4.769, 5.382, 22.374], [6.4, 7.869, 16.026], [6.14, 1.885, 23.846], [8.474, 2.136, 16.465], [4.878, 5.491, 20.285], [1.087, 3.603, 19.726], [4.335, 8.175, 16.305], [8.908, 0.132, 22.092], [0.934, 0.132, 21.903], [6.183, 0.132, 21.892], [8.908, 5.145, 18.568], [10.02, 5.386, 22.378], [4.966, 3.849, 18.124], [0.208, 7.574, 14.635], [6.617, 1.47, 14.632], [8.03, 8.58, 16.848], [5.38, 1.505, 12.623], [1.683, 10.414, 19.404], [0.511, 4.65, 15.398], [3.524, 6.233, 17.59], [10.329, 8.858, 20.24], [9.836, 9.389, 12.459], [4.114, 9.664, 13.067], [10.274, 1.958, 20.196], [1.065, 1.25, 15.704], [2.896, 5.744, 15.534], [0.807, 4.9, 12.191], [4.873, 1.672, 16.03], [2.496, 3.345, 14.174], [1.134, 2.664, 12.558]]}, "structure_after_r2SCAN": {"cell_angstrom": [10.5, 10.5, 29.0], "elements": "O O O O Si O Si O O O O O Si O O Si Si Si O Si Si O O O Si O Si O O Si O O O Si O O O O O Si Si O O Si O O O O O Si Si O O O O O O Si Si O Si O O O Si Si O O Si O O Si O O Hf Hf O O O O O O O O O Hf Hf O Hf O Hf Hf Hf Hf O O Hf O Hf O O O O O O O O Hf Hf O Hf Hf Hf O O O Hf O O O O O O Hf O Hf O O O O O O Hf Hf O O O Hf O O O O Hf Hf O Hg La O O La O La O Hg Hg O Hg O O O O La", "tags": "101100001101111010111001000011101101111100010001011101000000111001010010112112121122211212111222212212111212222211222221211211111212212111122212111111111111111111", "positions_angstrom": [[2.799, 7.563, 10.308], [8.443, 6.073, 7.636], [6.475, 5.322, 12.198], [5.21, 8.847, 11.53], [9.724, 2.888, 8.117], [2.887, 0.908, 7.822], [4.263, 3.494, 6.789], [10.034, 6.24, 5.626], [0.618, 9.067, 10.006], [2.991, 10.15, 14.508], [4.219, 4.968, 6.123], [9.681, 6.25, 10.299], [3.273, 0.967, 9.436], [5.072, 6.173, 10.103], [9.258, 3.798, 11.367], [7.697, 0.242, 5.647], [2.322, 4.394, 15.096], [8.454, 5.959, 6.003], [7.159, 2.226, 10.796], [3.542, 3.572, 9.908], [5.594, 1.987, 11.077], [3.634, 6.554, 7.984], [2.22, 6.694, 5.82], [7.674, 9.592, 12.295], [1.938, 1.7, 6.735], [7.77, 4.581, 5.412], [6.352, 8.117, 5.906], [4.83, 7.526, 5.762], [7.445, 5.072, 9.714], [6.754, 8.954, 11.121], [7.857, 4.03, 14.128], [3.028, 2.708, 6.033], [8.925, 8.772, 8.728], [8.893, 5.499, 9.081], [8.655, 2.882, 6.93], [9.255, 1.969, 9.337], [9.91, 7.186, 18.275], [4.793, 3.426, 10.9], [4.835, 1.134, 9.852], [8.767, 2.301, 10.856], [7.491, 9.409, 8.29], [9.236, 10.458, 5.203], [0.541, 7.594, 7.721], [2.023, 8.868, 10.77], [6.641, 9.567, 5.174], [3.904, 3.24, 8.382], [10.012, 4.357, 8.752], [6.835, 9.788, 9.704], [6.643, 8.289, 7.489], [3.585, 6.361, 9.579], [7.487, 5.493, 13.473], [2.786, 10.206, 10.326], [7.672, 0.173, 7.281], [1.434, 8.818, 12.306], [0.144, 10.117, 7.488], [0.609, 8.67, 5.32], [5.844, 3.1, 6.618], [0.024, 8.908, 8.569], [0.727, 7.261, 6.12], [7.322, 1.73, 5.095], [9.85, 5.359, 11.678], [2.521, 2.287, 10.193], [2.801, 4.989, 9.984], [1.306, 0.767, 5.563], [0.179, 10.134, 5.858], [6.539, 5.982, 10.726], [0.671, 2.4, 7.536], [8.898, 6.022, 12.819], [3.73, 6.478, 6.387], [7.495, 7.1, 5.36], [7.236, 7.438, 10.763], [7.357, 3.101, 6.001], [10.333, 5.358, 20.11], [10.348, 2.112, 14.32], [7.584, 7.26, 23.308], [3.996, 2.402, 17.507], [2.614, 2.427, 19.057], [8.732, 2.011, 23.736], [2.119, 5.48, 19.056], [9.058, 3.762, 21.923], [4.761, 0.375, 18.077], [7.559, 8.846, 19.619], [3.481, 5.507, 23.733], [1.084, 3.758, 21.73], [1.045, 9.01, 23.688], [4.244, 10.157, 16.112], [9.409, 3.828, 15.505], [8.733, 9.009, 23.736], [6.234, 3.967, 19.612], [6.332, 3.763, 21.723], [9.22, 1.914, 18.248], [0.981, 7.172, 19.581], [9.084, 9.153, 18.36], [7.584, 3.76, 23.309], [3.487, 9.014, 23.732], [6.291, 9.012, 23.677], [4.923, 9.013, 22.202], [2.885, 3.847, 16.498], [10.175, 9.011, 22.214], [3.486, 2.011, 23.732], [6.091, 7.012, 17.686], [3.803, 3.76, 21.915], [9.641, 1.338, 11.794], [6.108, 9.838, 15.204], [5.033, 8.963, 20.095], [3.808, 7.261, 21.923], [2.564, 0.703, 16.914], [4.923, 2.013, 22.202], [7.587, 0.259, 23.309], [1.042, 2.012, 23.69], [10.175, 2.012, 22.215], [2.337, 3.759, 23.313], [6.116, 0.137, 19.57], [10.353, 0.195, 17.885], [9.056, 7.264, 21.918], [6.287, 5.511, 23.68], [2.337, 7.26, 23.313], [6.334, 7.259, 21.721], [1.086, 7.263, 21.729], [7.545, 5.711, 19.675], [3.807, 0.263, 21.916], [5.445, 2.05, 20.037], [2.346, 8.227, 18.685], [2.341, 0.26, 23.314], [10.418, 3.707, 17.892], [6.297, 7.303, 19.653], [7.819, 0.546, 18.615], [6.854, 6.583, 14.479], [8.606, 5.291, 16.527], [1.039, 5.515, 23.681], [7.989, 3.408, 18.885], [8.729, 5.513, 23.732], [4.92, 5.51, 22.204], [6.555, 7.938, 15.913], [6.291, 2.013, 23.676], [8.553, 2.218, 16.332], [5.01, 5.642, 20.056], [1.194, 3.725, 19.565], [4.444, 8.184, 16.23], [9.06, 0.26, 21.923], [1.085, 0.26, 21.733], [6.334, 0.26, 21.723], [9.033, 5.282, 18.43], [10.171, 5.514, 22.208], [5.155, 3.94, 17.944], [1.826, 7.551, 13.872], [6.8, 1.508, 14.576], [8.191, 8.7, 16.662], [5.494, 1.407, 12.548], [1.808, 10.555, 19.292], [0.729, 4.534, 15.173], [3.798, 6.222, 17.61], [10.486, 8.992, 20.05], [9.744, 9.585, 12.118], [4.253, 9.739, 13.005], [10.423, 2.076, 20.005], [1.115, 1.248, 15.611], [3.038, 5.891, 15.06], [0.824, 5.097, 12.163], [4.934, 1.694, 15.82], [2.709, 3.438, 13.87], [1.091, 2.81, 12.481]]}, "run_times": ["melt and quench of 2 cells with the learned potential PET-MAD, 64 runs (162 atoms): 2,483 to 5,645 s each on 4 vCPUs (AMD EPYC, Intel Xeon).", "r²SCAN relaxation, 117 runs (162 atoms): 129 to 1,489 s each on 16 vCPUs (AMD EPYC, Intel Xeon).", "HSE06 single point, 3 runs (162 atoms): 426 to 849 s each on 16 vCPUs (AMD EPYC, Intel Xeon)."]}